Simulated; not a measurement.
{"formula": "CaSbO2I", "space_group": "P2_1/m", "property": "electric field gradients and quadrupole couplings", "method": {"name": "r²SCAN", "program": "dft", "known_error": "In our tests on 74 crystals, 83 quadrupole couplings of various elements lay typically 10% from the measured ones, and within 25% four times in five, though small ones can be far off."}, "notes": ["The gradients are for atoms at rest. Vzz is the tensor's principal value of largest size. A coupling is the size of eQVzz/h, for the isotope's tabulated quadrupole moment Q (Stone, IAEA, INDC(NDS)-0833, 2021). A site's number counts its element's sites in the structure's order.", "Spin–orbit coupling is left out, which can move the gradients at and beside Sb and I. In our tests it moved some heavy elements' by next to nothing, and Bi's in Bi₂Se₃ by over half.", "The remaining notes are on the crystal's structure and ground state.", "The gap in r²SCAN is typically 20 to 30% too narrow, by our tests.", "With spin–orbit coupling a gap in r²SCAN is usually too narrow, so it needn't be nearer the real one than the gap without."], "caution": "The crystal's structure or ground state is in some doubt; see the notes after the results.", "structure": {"cell": {"a": 7.303, "b": 4.116, "c": 7.626, "beta": 104.12}, "sites": [["Ca", "2e", 0.1588, 0.25, 0.4207], ["Sb", "2e", 0.1417, 0.25, 0.9054], ["O", "2e", 0.9728, 0.25, 0.0915], ["O", "2e", 0.9869, 0.25, 0.6527], ["I", "2e", 0.5607, 0.25, 0.2955]], "relaxed_in": "r²SCAN", "starting_structure": "a calculated one from the Alexandria database"}, "values": {"sites": {"Ca": {"Vzz_1e21_V_per_m2": -2.83, "asymmetry": 0.27, "isotope": "43Ca", "quadrupole_coupling_size_MHz": 2.79, "highest_NQR_line_MHz": 0.594}, "Sb": {"Vzz_1e21_V_per_m2": -32.5, "asymmetry": 0.6, "isotope": "121Sb", "quadrupole_coupling_size_MHz": 427, "highest_NQR_line_MHz": 121}, "O1": {"Vzz_1e21_V_per_m2": -5.3, "asymmetry": 0.25, "isotope": "17O", "quadrupole_coupling_size_MHz": 3.28, "highest_NQR_line_MHz": 0.973}, "O2": {"Vzz_1e21_V_per_m2": 6.93, "asymmetry": 0.32, "isotope": "17O", "quadrupole_coupling_size_MHz": 4.29, "highest_NQR_line_MHz": 1.26}, "I": {"Vzz_1e21_V_per_m2": 12.6, "asymmetry": 0.08, "Vzz_axis": "at 26° to its shortest bond (to Ca)", "isotope": "127I", "quadrupole_coupling_size_MHz": 210, "highest_NQR_line_MHz": 62.9}}}, "ground_state": {"method": "r²SCAN", "program": "dft", "energy_above_hull_meV_per_atom": 14, "magnetic_order": "none"}, "notes_on_the_results": {"notes": ["By Löwdin's projections, I's p orbital along the axis of Vzz holds 1.78 electrons, and the two across it 1.84 each on average. These counts move charge from anions to cations, so they compare only between sites with like neighbours, and to about 0.03 electron. In our tests an imbalance of under 0.2 electron followed the gradient poorly.", "The remaining notes are on the crystal's structure and ground state.", "The crystal lies 14 meV per atom above another structure of this formula, one from OQMD in space group Cmcm."]}, "run_times": {"this_property": ["r²SCAN single point with electric field gradients (10 atoms, 168 k-points): 25 s on 4 vCPUs (Intel Xeon).", "r²SCAN single point (10 atoms, 168 k-points): 31 s on 4 vCPUs (Intel Xeon).", "Together these used 3.7 vCPU-minutes."]}}